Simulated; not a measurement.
{"film": "amorphous Ga–Zn oxide (Ga:Zn = 1:2)", "defect": "one added H", "method": "Plane-wave PAW DFT in VASP 6.6.1, with the potentials In_d, Ga_d_GW, Zn, O and H, at 450 eV, in a periodic amorphous cell of about 72 metal atoms, made self-consistent at the one k-point (¼, ¼, ¼). Each run begins with a rough one in PBEsol, which in a charged cell gives a BRMIX warning, as it starts from neutral atoms. Every run is a single point at a structure that r²SCAN relaxed in our DFT code, in a cell that a learned potential had quenched. A defect's structure is a minimum from a search about one site. It needn't be the lowest there, nor its charge the stable one. The cell has one defect for about 100 O, and a uniform background cancels any charge. Its O are matched to the perfect film's by the least movement, which also names any vacant site, and a distance from the defect is from the nearest of that site and its H. r²SCAN and LAK are meta-GGAs, and HSE06 is a screened hybrid. A quadrupole coupling, as NMR sees it, is C_Q = eQV_zz/h, where V_zz is the largest principal value in size of the electric field gradient at the nucleus, with the atoms at rest and no spin. η is that tensor's asymmetry, from 0 to 1, and near 1 the sign of C_Q means little. Q is 2.85783 for ²H, −25.58 for ¹⁷O, 772 for ¹¹⁵In, 107 for ⁷¹Ga and 122 for ⁶⁷Zn, in mb (Pyykkö, Mol. Phys. 116, 1328, 2018), the last good to 8%. The cores are frozen, so their polarisation is left out. The atoms described are any H, any hydroxyl's O, the nearest metal to any H on metal and, where electrons are trapped, the nearby metal or pair of metals whose spheres gain most s electrons in r²SCAN. Beside an H, those must also match the metals that hold the electrons in our DFT code. If that leaves no O or no metal, the most changed one is added, which is that within 4 Å whose 1s level the defect moves most, up or down. In, Ga and Zn count as bonded to O within 2.65, 2.35 and 2.5 Å, and to H within 2.45, 2.2 and 2.25, and H to O within 1.3.", "film's_making": "The film is modelled by 7 cubic, periodic and stoichiometric cells of 156 atoms, with no surface and no hydrogen of their own. A learned potential cooled each from a melt, at 30 K/ps from 1,900 to 700 K, at no pressure. Most compositions were cooled more slowly, but those like this one then tend to crystallise. 1 more of this film's cells was dropped for beginning to crystallise. r²SCAN relaxed the cells to zero pressure, though a cube keeps a shear stress of about 1 GPa, and aged them: it put a vacancy (neutral, and +2) or a proton at each O, or a hydride beside each metal atom, relaxed, undid that and relaxed again, and kept any form that was over 0.04 eV lower with no O–O or metal–metal bond. A wider search can still find lower ones. A sputtered or ALD film isn't made so, and its structure may differ.", "known_errors": "Against PySCF's r²SCAN with all electrons in 11 small molecules, the gradients at In, Ga and Zn were on average 10 to 12% too small with the usual potentials, and 2 to 4% with semicore ones, which free the next s and p shells. With either they were about 4% too small at O, and 3% too large at H. In four cells of amorphous InGaZnO₄, semicore potentials raised In's by 10%, Ga's by 9% and Zn's by 4%. No value here is corrected for that. In five defects' cells with the usual potentials, a cutoff of 600 eV or four k-points moved an element's in r²SCAN by under 1% on average. No larger cell was tried, and no second code has repeated a film.", "lab_check": "Against seven measured couplings of Zn, Ga and O in crystalline oxides and hydroxides, r²SCAN's median miss was 20%, which misses our bar of 15%, LAK's 20% and HSE06's 18%. r²SCAN's were 20 to 26% too small at three Ga, 43% at the one Zn, and up to 17% too large at three O. With semicore potentials, which we tried afterwards, its median miss was 18%. We found none at In or H, or in a film.", "series": "Quadrupole couplings: added H atoms in amorphous Ga–Zn oxide (Ga:Zn = 1:2)", "cell": {"name": "cell 6, site 147", "atoms_with_no_defect": "Ga24 Zn48 O84", "side_Å": 12.54, "film's_density_g/cm³": 5.14}, "charge": "−1", "hydrogen_is": "a hydroxyl", "atoms_within_4_Å_of_the_defect_or_described_below,_by_their_numbers_in_this_cell,_xyz_in_Å": "H 156: 0.00 0.00 0.00; O 133: -0.01 -0.19 -0.95; Zn 35: -0.94 0.27 1.92; O 84: -1.32 1.70 0.61; Zn 48: 2.14 0.08 -0.97; Zn 26: -0.05 -2.27 -0.73; Zn 68: -1.63 0.96 -1.46; O 147: 0.93 -0.33 2.24; O 125: 1.94 -1.73 -0.26; Zn 57: 0.39 2.62 0.55; Ga 21: 1.52 -1.92 1.54; O 102: 2.14 2.14 -0.23; O 153: -2.08 -1.23 1.89; O 142: -0.01 -2.97 1.18; O 81: -3.23 -0.05 -0.93; Zn 54: -3.01 -1.58 0.25; O 104: -2.09 -2.80 -0.99; O 135: -1.06 1.01 3.70; O 132: 0.36 -3.13 -2.47; Zn 59: -0.99 2.26 -3.30", "about_this_form": ["A wider search in r²SCAN has since found a lower form at this site and charge.", "The perfect film here is a lower form of the cell, to which the search for this defect led.", "Its H is bonded as at charge +1, and metals nearby trap the two further electrons. Except in Ga-rich films with no In, such forms nearly always lie over their site's form at +1 in HSE06, even with the Fermi level at the conduction edge.", "The film doesn't go back once this defect is undone, so its changes include a lasting rearrangement."], "nuclei": [{"nucleus": "²H of atom 156", "is": "a hydroxyl's H", "neighbours_(and_how_many_O_each_metal_has)": "nearest O at 0.968 and 2.24 Å; its O has Zn at 2.05 Å (3 O), Zn at 2.08 Å (5 O), Zn at 2.16 Å (5 O)", "C_Q_MHz": {"r²SCAN": 0.302, "LAK": 0.303, "HSE06": 0.306}, "η": {"r²SCAN": 0.01, "LAK": 0.01, "HSE06": 0.01}}, {"nucleus": "¹⁷O of atom 133", "is": "a hydroxyl's O", "neighbours_(and_how_many_O_each_metal_has)": "Zn at 2.05 Å (3 O), Zn at 2.08 Å (5 O), Zn at 2.16 Å (5 O); H at 0.968 Å", "from_the_defect_Å": 0.97, "in_the_perfect_film": "Zn at 1.88 Å (4 O), Zn at 1.90 Å (4 O), Zn at 2.03 Å (5 O), Zn at 2.36 Å (5 O)", "moved_from_there_Å": 1.36, "in_the_perfect_film_in_r²SCAN": {"C_Q_MHz": 4.02, "η": 0.39}, "C_Q_MHz": {"r²SCAN": -6.73, "LAK": -7.16, "HSE06": -6.8}, "η": {"r²SCAN": 0.25, "LAK": 0.26, "HSE06": 0.24}}, {"nucleus": "⁶⁷Zn of atom 59", "is": "a metal with a share of the trapped electrons", "neighbours": "O at 1.98, 2.04 and 2.23 Å; nearest metal Zn at 2.34 Å", "from_the_defect_Å": 4.12, "in_the_perfect_film": "O at 1.90, 1.95, 1.98 and 2.11 Å; nearest metal Ga at 2.79 Å", "moved_from_there_Å": 1.14, "s_electrons_gained_in_r²SCAN": 0.1, "in_the_perfect_film_in_r²SCAN": {"C_Q_MHz": 27.5, "η": 0.4}, "C_Q_MHz": {"r²SCAN": 22.3, "LAK": 23.0, "HSE06": 23.5}, "η": {"r²SCAN": 0.84, "LAK": 0.85, "HSE06": 0.88}}, {"nucleus": "⁶⁷Zn of atom 68", "is": "a metal with a share of the trapped electrons", "neighbours": "O at 1.97, 2.05 and 2.22 Å; nearest metal Zn at 2.34 Å", "from_the_defect_Å": 2.39, "in_the_perfect_film": "O at 1.88, 1.92, 2.06 and 2.15 Å; nearest metal Zn at 2.74 Å", "moved_from_there_Å": 0.72, "s_electrons_gained_in_r²SCAN": 0.1, "in_the_perfect_film_in_r²SCAN": {"C_Q_MHz": 38.6, "η": 0.93}, "C_Q_MHz": {"r²SCAN": 25.9, "LAK": 26.5, "HSE06": 26.9}, "η": {"r²SCAN": 0.88, "LAK": 0.9, "HSE06": 0.95}}], "other_atoms_within_4_Å": {"columns": "the atom (and its neighbours), its distance from the defect in Å, C_Q in MHz in the perfect film in r²SCAN, the same here in r²SCAN, LAK and HSE06, and η here in r²SCAN", "rows": ["Zn 35 (4 O) 2.16 10.4 -13.2 -13.3 -13.5 0.74", "O 84 (GaZn3) 2.24 -3.06 -2.56 -2.48 -2.71 0.54", "Zn 48 (5 O) 2.35 12.8 -16.9 -17.2 -17.4 0.53", "Zn 26 (5 O, was 4 O) 2.38 30.0 15.2 15.5 15.3 0.33", "O 147 (GaZn2) 2.45 3.69 4.22 3.92 4.38 0.48", "O 125 (GaZn3) 2.61 1.62 2.71 2.58 2.77 0.80", "Zn 57 (4 O, was 5 O) 2.70 -23.3 -16.7 -17.0 -17.4 0.24", "Ga 21 (4 O) 2.89 19.2 15.6 15.6 16.3 0.65", "O 102 (GaZn3) 3.03 2.44 -2.20 -2.12 -2.29 0.61", "O 153 (GaZn2) 3.07 4.32 4.26 4.02 4.38 0.53", "O 142 (Ga2Zn2) 3.19 4.08 -3.43 -3.24 -3.56 0.94", "O 81 (Zn4) 3.36 -2.02 -1.89 -1.80 -1.93 0.49", "Zn 54 (4 O) 3.40 28.8 -13.2 -13.4 -13.7 0.46", "O 104 (Zn4) 3.63 1.77 -2.08 -2.04 -2.13 0.79", "O 135 (GaZn3) 3.98 -3.21 -3.12 -2.97 -3.26 0.77", "O 132 (Zn4) 4.00 3.23 3.66 3.45 3.79 0.27"]}, "run_times": ["r²SCAN ground state, with core levels and field gradients, in VASP, 2 runs (156 to 157 atoms): 408 to 518 s each on 16 vCPUs (Intel Xeon).", "LAK ground state, with core levels and field gradients, in VASP (157 atoms): 607 s on 16 vCPUs (Intel Xeon).", "HSE06 ground state, with core levels and field gradients, in VASP (157 atoms): 2,994 s on 16 vCPUs (AMD EPYC)."]}